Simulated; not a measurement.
{"formula": "SrLa3Zn4", "space_group": "P4/mmm", "property": "a calculation that gave no result", "of": {"calculation": "magnetocrystalline anisotropy", "settings": {"functional": "r2SCAN", "self-consistent": false}}, "method": {"name": "magnetocrystalline anisotropy, for the crystal as relaxed in r²SCAN", "program": "dft"}, "caution": "The crystal's structure or ground state is in some doubt; see the notes after the results.", "structure": {"cell": {"a": 5.359, "c": 7.541}, "sites": [["Sr", "1a", 0, 0, 0], ["La", "1b", 0, 0, 0.5], ["La", "1c", 0.5, 0.5, 0], ["La", "1d", 0.5, 0.5, 0.5], ["Zn", "4i", 0, 0.5, 0.2581]], "relaxed_in": "r²SCAN", "starting_structure": "a calculated one from the Alexandria database"}, "ground_state": {"method": "r²SCAN", "program": "dft", "energy_above_hull_meV_per_atom": 30, "magnetic_order": "ferromagnetic", "kind_of_order_is_decided_in_this_method": false}, "notes_on_the_results": {"notes": ["The anisotropy is not settled, since the spins' response to spin–orbit coupling could not be solved.", "The remaining notes are on the crystal's structure and ground state.", "The magnetic order is undecided, since a rougher run with opposed spins, which are slight within the atomic spheres, ended near or below parallel spins and wasn't followed up. DFT often gives a metal weak moments that the real one lacks, so this one's may not be real."]}, "run_times": {"this_calculation": ["r²SCAN single point with force-theorem magnetic anisotropy, stopped by an error (8 atoms, 245 k-points, spin-polarised): 29 s on 16 vCPUs (AMD EPYC)."]}}